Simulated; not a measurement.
{"series": "Reductive elimination of H–NMe2 from MH2(NMe2), in the gas", "what_changes": "the central atom, M", "about": "These values are gathered from the members' own records, and the series may have further members that aren't given here. A pair of members is compared in the methods that have both. The methods disagree on it if two put it in opposite orders, each by more than any stated margin, and it's otherwise too close to tell if one is within that margin. Signs are counted likewise. A percentage is null where the mean size is within the margin. Agreement between methods doesn't show that they're right.", "quantities": [{"quantity": "the reaction's enthalpy at 298 K, in kJ/mol", "methods_and_checks": ["Single points, in Gaussian bases, on PBE0-D3(BJ) structures, with shared vibrational and spin–orbit terms. CCSD(T) is in a triple-zeta basis, with MP2's correction to quadruple zeta. A member may never have been made. The check that follows covers only the members that are marked as within it. On 16 measured enthalpies of reductive elimination (of H2, CH4, SiH4 or a halogen, mostly from groups 13 and 14), ωB97M-V is off by a mean of 11 kJ/mol (3.7%), and passes the marks that were set beforehand."], "members": [{"member": "BH2(NMe2)", "note": "The DFT code warned of the saddle in ωB97M-V (changed spin), so that method's value is less sure. Its own record has more doubts.", "ωB97M-V": 511.4, "PBE0-D3(BJ)": 531.4, "r²SCAN-D4": 533.3, "ωB97M(2)": 518.0, "CCSD(T)": 494.0}, {"member": "AlH2(NMe2)", "note": "The DFT code warned of the saddle in ωB97M-V (changed spin), so that method's value is less sure. Its own record has more doubts.", "ωB97M-V": 208.8, "PBE0-D3(BJ)": 214.3, "r²SCAN-D4": 235.8, "ωB97M(2)": 211.9, "CCSD(T)": 212.0}, {"member": "GaH2(NMe2)", "ωB97M-V": 110.3, "PBE0-D3(BJ)": 118.5, "r²SCAN-D4": 136.3, "ωB97M(2)": 122.3, "CCSD(T)": 116.8}, {"member": "InH2(NMe2)", "ωB97M-V": 25.0, "PBE0-D3(BJ)": 23.0, "r²SCAN-D4": 35.8, "ωB97M(2)": 26.6, "CCSD(T)": 16.6}, {"member": "PH2(NMe2)", "ωB97M-V": 218.1, "PBE0-D3(BJ)": 206.6, "r²SCAN-D4": 201.1, "ωB97M(2)": 212.7, "CCSD(T)": 202.3}, {"member": "AsH2(NMe2)", "ωB97M-V": 123.0, "PBE0-D3(BJ)": 126.3, "r²SCAN-D4": 125.5, "ωB97M(2)": 132.8, "CCSD(T)": 123.9}, {"member": "SbH2(NMe2)", "ωB97M-V": 71.3, "PBE0-D3(BJ)": 73.0, "r²SCAN-D4": 70.9, "ωB97M(2)": 78.6, "CCSD(T)": 72.4}, {"member": "BiH2(NMe2)", "note": "BiH has a degenerate ground state, whose spin–orbit lowering (about 30 kJ/mol to first order) is treated only roughly, and may be missed in part or wholly. Every method shares that error.", "ωB97M-V": -23.1, "PBE0-D3(BJ)": -18.3, "r²SCAN-D4": -19.4, "ωB97M(2)": -16.8, "CCSD(T)": -18.1}], "agreement": {"margin": 4.0, "all methods": {"on_each_member's_sign": {"agree": 8, "disagree": 0}, "on_each_pair's_order": {"agree": 26, "disagree": 2}}, "PBE0-D3(BJ) against ωB97M-V": {"on_each_member's_sign": {"agree": 8, "disagree": 0}, "on_each_pair's_order": {"agree": 27, "disagree": 1}, "mean_difference": 3.75, "mean_absolute_difference_as_percent_of_the_mean_size": 4.4, "mean_absolute_difference_in_changes_between_members_as_percent_of_their_mean_size": 5.5}, "r²SCAN-D4 against ωB97M-V": {"on_each_member's_sign": {"agree": 8, "disagree": 0}, "on_each_pair's_order": {"agree": 26, "disagree": 2}, "mean_difference": 9.31, "mean_absolute_difference_as_percent_of_the_mean_size": 8.5, "mean_absolute_difference_in_changes_between_members_as_percent_of_their_mean_size": 9.8}, "ωB97M(2) against ωB97M-V": {"on_each_member's_sign": {"agree": 8, "disagree": 0}, "on_each_pair's_order": {"agree": 27, "disagree": 0, "too_close_to_tell": 1}, "mean_difference": 5.16, "mean_absolute_difference_as_percent_of_the_mean_size": 4.0, "mean_absolute_difference_in_changes_between_members_as_percent_of_their_mean_size": 3.4}, "CCSD(T) against ωB97M-V": {"on_each_member's_sign": {"agree": 8, "disagree": 0}, "on_each_pair's_order": {"agree": 27, "disagree": 1}, "mean_difference": -3.11, "mean_absolute_difference_as_percent_of_the_mean_size": 4.5, "mean_absolute_difference_in_changes_between_members_as_percent_of_their_mean_size": 6.0}}}, {"quantity": "the saddle point's enthalpy over the separate reactants at 298 K, in kJ/mol", "methods_and_checks": ["Single points, in Gaussian bases, on PBE0-D3(BJ) structures, with shared vibrational and spin–orbit terms. CCSD(T) is in a triple-zeta basis, with MP2's correction to quadruple zeta. A member may never have been made. The check that follows covers only the members that are marked as within it. A check on 9 measured activation energies (of β-hydride elimination from alkyls of B, Al and Ga, and of the decay of SiH4, Si2H6 and GeH4) missed its marks, as only 5 gave a saddle in PBE0. With ωB97M-V added for such saddles, 9 of the same cases give one, and ωB97M-V is off by a mean of 10 kJ/mol (6.3%), and most on Si2H6, whose saddle lies under its products. Its changes between like molecules are 83% off, and too few are clear for a verdict."], "members": [{"member": "BH2(NMe2)", "note": "In enthalpy the saddle lies below the separate products, so parting those takes more than this barrier. The DFT code warned of the saddle in ωB97M-V (changed spin), so that method's value is less sure. The DFT code warned of the saddle in ωB97M(2) (changed spin), so that method's value is less sure. The DFT code warned of the saddle in r²SCAN-D4 (changed spin), so that method's value is less sure. Its own record has more doubts.", "ωB97M-V": 440.3, "PBE0-D3(BJ)": 437.1, "r²SCAN-D4": 432.2, "ωB97M(2)": 446.9, "CCSD(T)": 437.9}, {"member": "AlH2(NMe2)", "note": "The DFT code warned of the saddle in ωB97M-V (changed spin), so that method's value is less sure. The DFT code warned of the saddle in ωB97M(2) (changed spin), so that method's value is less sure. The DFT code warned of the saddle in r²SCAN-D4 (changed spin, unstable start), so that method's value is less sure.", "ωB97M-V": 286.3, "PBE0-D3(BJ)": 265.4, "r²SCAN-D4": 259.1, "ωB97M(2)": 287.4, "CCSD(T)": 274.2}, {"member": "GaH2(NMe2)", "ωB97M-V": 253.2, "PBE0-D3(BJ)": 237.7, "r²SCAN-D4": 228.2, "ωB97M(2)": 254.6, "CCSD(T)": 241.5}, {"member": "InH2(NMe2)", "ωB97M-V": 208.3, "PBE0-D3(BJ)": 186.7, "r²SCAN-D4": 174.8, "ωB97M(2)": 203.7, "CCSD(T)": 189.9}, {"member": "PH2(NMe2)", "note": "The saddle is a singlet, and leads to products of that spin or to their complex. Reaching the triplet product needs a change of spin, and a saddle in that spin may lie lower. In enthalpy the saddle lies below the separate products, so parting those takes more than this barrier.", "ωB97M-V": 214.8, "PBE0-D3(BJ)": 205.3, "r²SCAN-D4": 199.3, "ωB97M(2)": 214.8, "CCSD(T)": 212.3}, {"member": "AsH2(NMe2)", "note": "The saddle is a singlet, and leads to products of that spin or to their complex. Reaching the triplet product needs a change of spin, and a saddle in that spin may lie lower.", "ωB97M-V": 176.8, "PBE0-D3(BJ)": 167.2, "r²SCAN-D4": 161.2, "ωB97M(2)": 176.2, "CCSD(T)": 171.6}, {"member": "SbH2(NMe2)", "note": "The saddle is a singlet, and leads to products of that spin or to their complex. Reaching the triplet product needs a change of spin, and a saddle in that spin may lie lower.", "ωB97M-V": 168.8, "PBE0-D3(BJ)": 156.3, "r²SCAN-D4": 150.2, "ωB97M(2)": 165.4, "CCSD(T)": 159.8}, {"member": "BiH2(NMe2)", "note": "The saddle is a singlet, and leads to products of that spin or to their complex. Reaching the triplet product needs a change of spin, and a saddle in that spin may lie lower. BiH has a degenerate ground state, whose spin–orbit lowering (about 30 kJ/mol to first order) is treated only roughly, and may be missed in part or wholly. Every method shares that error.", "ωB97M-V": 139.4, "PBE0-D3(BJ)": 127.7, "r²SCAN-D4": 123.7, "ωB97M(2)": 134.7, "CCSD(T)": 130.2}], "agreement": {"margin": 4.0, "all methods": {"on_each_member's_sign": {"agree": 8, "disagree": 0}, "on_each_pair's_order": {"agree": 28, "disagree": 0}}, "PBE0-D3(BJ) against ωB97M-V": {"on_each_member's_sign": {"agree": 8, "disagree": 0}, "on_each_pair's_order": {"agree": 28, "disagree": 0}, "mean_difference": -13.1, "mean_absolute_difference_as_percent_of_the_mean_size": 5.5, "mean_absolute_difference_in_changes_between_members_as_percent_of_their_mean_size": 7.0}, "r²SCAN-D4 against ωB97M-V": {"on_each_member's_sign": {"agree": 8, "disagree": 0}, "on_each_pair's_order": {"agree": 28, "disagree": 0}, "mean_difference": -19.9, "mean_absolute_difference_as_percent_of_the_mean_size": 8.4, "mean_absolute_difference_in_changes_between_members_as_percent_of_their_mean_size": 9.1}, "ωB97M(2) against ωB97M-V": {"on_each_member's_sign": {"agree": 8, "disagree": 0}, "on_each_pair's_order": {"agree": 28, "disagree": 0}, "mean_difference": -0.525, "mean_absolute_difference_as_percent_of_the_mean_size": 1.2, "mean_absolute_difference_in_changes_between_members_as_percent_of_their_mean_size": 4.2}, "CCSD(T) against ωB97M-V": {"on_each_member's_sign": {"agree": 8, "disagree": 0}, "on_each_pair's_order": {"agree": 28, "disagree": 0}, "mean_difference": -8.81, "mean_absolute_difference_as_percent_of_the_mean_size": 3.7, "mean_absolute_difference_in_changes_between_members_as_percent_of_their_mean_size": 6.1}}}]}